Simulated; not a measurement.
{"material": "Zn0.67Mg0.33O with uncompensated vacancies on 4.17% of the O sites, stress-free", "series": ["Zn0.67Mg0.33O with n uncompensated anion vacancies, in a cell of 48 formula units, stress-free: the number n changes"], "method": "Plane-wave PAW DFT in our DFT code, with static nuclei, in a neutral periodic cell of 48 formula units, Zn32Mg16O46. Structures were searched with the learned potential PET-MAD, which also proposed the steps, and relaxed on r²SCAN+rVV10's forces at the k-point (¼, ¼, ¼). Values in r²SCAN, PBEsol and LDA are each relaxed again in that functional, on its own lattice, and HSE06's are single points on the r²SCAN+rVV10 structures. Energies, gaps and charges are taken on four k-points that include Γ, after a search for lower electronic states, which also tries spin in the main method, and in the others if the gap is narrow. A gap is between the last filled and the first empty level there, a defect's included. The smooth cutoff is centred at 570 eV, or 510 eV in HSE06. The cell's size and c/a are free, and it keeps its hexagonal shape. The cations are in one fixed quasi-random arrangement. Coordinations are Hoppe's effective ones, with their weighted bond lengths. The dopants' and vacancies' sites aren't searched again in the reversed state, so it can differ in energy. Uniform reversal is a climbing elastic band on which the columns of atoms along c are held in step. The atoms are otherwise free. A barrier is its top over the starting state. That top wasn't tested for a second unstable direction, so a lower way may lie beside it. The polarisation is half the charge that a reversal moves along c, by Berry phases. Those phases, and the images' and the reversed state's energies, are at (¼, ¼, ¼). The steepest slope is the field along c at which the band's own path would run downhill throughout. Nothing is relaxed in a field, so it only estimates the intrinsic coercive field. Real films switch by nuclei and moving walls, at lower fields. The free path holds no atoms, and its barrier depends on the cell's size. It was searched with PET-MAD, on which its way between the saddles rests. The other methods have only the saddle that is highest in the main one.", "known_errors": ["The checks against measurements give mean differences, for r²SCAN+rVV10 unless another method is named. Our marks were set beforehand. A value's is in brackets, and changes between compositions or stresses have to be within 50% of their size, with 80% going the right way.", "The polarisation, against the remanent one of AlScN, AlBN, AlYN, AlGdN, GaScN and ZnMgO films: 7% off on 15 values (mark 10%); the changes are 37% off; 6 of 6 go the right way. This met our marks.", "The steepest slope of a uniform reversal's energy against its polarisation, in stress-free cells, against alloy films' coercive fields: 4.0 times as large on 9 values (mark 50%). This missed our marks. In clamped AlScN it's 6 times. Films switch by nuclei and moving walls.", "That slope's relative changes, against those of coercive fields: the changes are 39% off; 12 of 14 go the right way. This met our marks.", "Barriers have no measured values. Other dopants weren't checked, nor the effects of vacancies.", "VASP's r²SCAN+rVV10 differs by 1% on 6 barriers (of 228 meV per formula unit on average).", "In undoped crystals, on 24 barriers (of 409 meV per formula unit on average), the differences from the RPA are 3% for r²SCAN+rVV10, 4% for r²SCAN, 8% for PBEsol, 4% for LDA and 2% for HSE06.", "The free path is searched twice, the second time harder, and the lower sound one is kept. ", "Our DFT code warns that the Berry phases' mesh is coarse, but 2×2×4 k-points changed 7 polarisations by 0.2% at most.", "Another quasi-random arrangement of the dopants changed 12 uniform barriers by 4% on average, and 19 meV per formula unit at most."], "doubts": ["Some of these results are doubtful; see the notes after them."], "starting_state": {"r²SCAN+rVV10": {"a_A": 3.221, "c_A": 5.107, "c_over_a": 1.586, "mean_u": 0.3868, "least_and_most_buckling_of_a_column_A": [0.57, 0.59], "volume_per_cation_site_A3": 22.94, "by_element": {"Zn": {"coordination": 3.7, "bond_A": 1.974, "bader_charge_e": 1.19}, "Mg": {"coordination": 4.0, "bond_A": 1.958, "bader_charge_e": 1.73}, "O": {"coordination": 4.0, "bond_A": 1.968, "bader_charge_e": -1.43}}}, "gap_eV": {"r²SCAN+rVV10": 2.42, "HSE06": 3.21}}, "uniform_reversal": {"by the layered hexagonal structure": {"motion": "Each buckled layer flattens, and buckles the other way.", "barrier_meV_per_formula_unit": {"r²SCAN+rVV10": 55.5, "r²SCAN": 65.1, "PBEsol": 64.7, "LDA": 61.5, "HSE06": 75.3}, "polarisation_uC_per_cm2": {"r²SCAN+rVV10": 82.9, "r²SCAN": 82.8, "PBEsol": 83.0, "LDA": 85.2}, "steepest_slope_as_a_field_there_and_back_MV_per_cm": {"r²SCAN+rVV10": [11.1, 11.2], "r²SCAN": [12.8, 13.2], "PBEsol": [12.2, 12.2], "LDA": [11.6, 12.1]}, "reversed_state's_energy_meV_per_formula_unit": {"r²SCAN+rVV10": -0.2, "r²SCAN": -0.2, "PBEsol": -0.2, "LDA": -0.3}, "r²SCAN+rVV10": {"anions'_mean_travel_against_the_cations_A": 1.183, "effective_charge_of_an_anion_over_that_travel_e": -2.1, "images": {"charge_switched_uC_per_cm2": [0.0, 5.5, 12.2, 20.3, 29.8, 40.5, 54.8, 73.1, 86.4, 91.2, 93.3, 113.1, 125.4, 136.2, 145.7, 153.7, 160.4, 165.9], "energy_meV_per_formula_unit": [0.0, 4.2, 14.4, 27.0, 38.6, 47.2, 52.0, 53.8, 55.7, 54.9, 54.1, 51.5, 47.0, 38.4, 26.7, 14.1, 4.0, -0.2], "largest_force_left_eV_per_A": 0.08}}, "top": {"r²SCAN+rVV10": {"a_A": 3.415, "c_A": 4.344, "c_over_a": 1.272, "mean_u": 0.5032, "least_and_most_buckling_of_a_column_A": [-0.01, -0.01], "volume_per_cation_site_A3": 21.94, "by_element": {"Zn": {"coordination": 4.3, "bond_A": 2.037, "bader_charge_e": 1.22}, "Mg": {"coordination": 4.8, "bond_A": 2.026, "bader_charge_e": 1.74}, "O": {"coordination": 4.6, "bond_A": 2.031, "bader_charge_e": -1.45}}}, "gap_eV": {"r²SCAN+rVV10": 1.73, "HSE06": 2.54}}}}, "lowest_free_path_found": {"search": "PET-MAD relaxed 10 paths, towards 1 reversed state. The one that was kept, by its r²SCAN+rVV10 top, began as the route by the layered hexagonal structure, taken as a moving front. It has 3 high summits in PET-MAD, of which r²SCAN+rVV10 refined 1.", "barrier_meV_per_formula_unit": {"r²SCAN+rVV10": 55.2, "HSE06": 75.5}, "r²SCAN+rVV10": {"barrier_eV_per_cell": 2.65, "barrier_over_the_lowest_uniform_one": 0.99, "columns_at_the_top": {"under a fifth of the way": 0, "on their way": 23, "over four fifths of the way": 0}}, "top": {"r²SCAN+rVV10": {"a_A": 3.416, "c_A": 4.343, "c_over_a": 1.272, "mean_u": 0.5013, "least_and_most_buckling_of_a_column_A": [-0.03, 0.01], "volume_per_cation_site_A3": 21.94, "by_element": {"Zn": {"coordination": 4.3, "bond_A": 2.037, "bader_charge_e": 1.22}, "Mg": {"coordination": 4.8, "bond_A": 2.027, "bader_charge_e": 1.74}, "O": {"coordination": 4.6, "bond_A": 2.031, "bader_charge_e": -1.45}}}, "gap_eV": {"r²SCAN+rVV10": 1.66, "HSE06": 2.47}}}, "changes": {"from": "ZnO with Mg on 33.3% of the cation sites, stress-free", "the barrier to uniform reversal by the layered hexagonal structure, in meV per formula unit": {"r²SCAN+rVV10": 4.3, "r²SCAN": 5.3, "PBEsol": 5.4, "LDA": 5.1, "HSE06": 5.3, "methods_agree_on_the_sign": "yes"}, "the barrier on the lowest free path found, in meV per formula unit": {"r²SCAN+rVV10": 4.1, "HSE06": 5.5, "methods_agree_on_the_sign": "yes among these, but there is no value in r²SCAN, PBEsol and LDA"}, "the polarisation that reverses by the layered hexagonal structure, in μC/cm²": {"r²SCAN+rVV10": 0.4, "r²SCAN": 0.6, "PBEsol": 0.4, "LDA": 0.3, "methods_agree_on_the_sign": "too close to tell"}}, "r²SCAN+rVV10_structure_at_the_top_by_the_layered_hexagonal_structure": {"cell_A": [[10.245, 0.0, 0.0], [0.0, 11.83, 0.0], [0.0, 0.0, 8.688]], "fractional_positions": {"Zn": "0.0009 0.0001 0.9179; 0.1660 0.2472 0.9739; 0.9996 0.1347 0.2216; 0.0002 0.9993 0.5020; 0.1654 0.2480 0.4683; 0.0000 0.1613 0.7214; 0.1668 0.4146 0.7206; 0.9995 0.6673 0.2194; 0.1363 0.9317 0.2218; 0.9997 0.4996 0.4693; 0.9997 0.6671 0.7227; 0.1585 0.9217 0.7207; 0.3313 0.1660 0.2199; 0.4999 0.4199 0.2207; 0.4996 0.2512 0.4711; 0.3322 0.5007 0.9712; 0.5007 0.7497 0.9724; 0.5010 0.9166 0.2202; 0.4993 0.7501 0.4700; 0.5002 0.9163 0.7221; 0.8337 0.2469 0.9742; 0.6683 0.1651 0.2203; 0.6675 0.9983 0.4673; 0.8341 0.2467 0.4681; 0.6651 0.1663 0.7222; 0.8339 0.4146 0.7212; 0.6682 0.5013 0.9724; 0.8642 0.9318 0.2201; 0.6681 0.4999 0.4700; 0.8349 0.7519 0.4677; 0.6694 0.6685 0.7210; 0.8405 0.9214 0.7218", "Mg": "0.1656 0.4124 0.2215; 0.0001 0.5000 0.9723; 0.1629 0.7540 0.9738; 0.1637 0.7534 0.4684; 0.3306 0.9985 0.9748; 0.5002 0.2511 0.9719; 0.3319 0.9995 0.4673; 0.3332 0.1664 0.7222; 0.5011 0.4180 0.7217; 0.3311 0.6696 0.2212; 0.3324 0.5006 0.4710; 0.3316 0.6682 0.7211; 0.6699 0.9990 0.9749; 0.8342 0.4119 0.2212; 0.8364 0.7538 0.9742; 0.6692 0.6697 0.2217", "O": "0.1593 0.2417 0.2230; 0.0002 0.1621 0.4759; 0.1655 0.4152 0.4648; 0.1643 0.2488 0.7224; 0.9999 0.1614 0.9702; 0.1676 0.4148 0.9805; 0.9996 0.5001 0.2160; 0.1640 0.7577 0.2229; 0.9996 0.6661 0.4748; 0.1635 0.9193 0.4718; 0.0003 0.4986 0.7289; 0.1662 0.7544 0.7225; 0.0004 0.6668 0.9706; 0.1613 0.9201 0.9737; 0.3265 0.9984 0.2231; 0.4986 0.2513 0.2165; 0.3343 0.1662 0.4791; 0.5002 0.4172 0.4799; 0.3305 0.9981 0.7222; 0.4998 0.2510 0.7296; 0.3340 0.1651 0.9662; 0.4995 0.4192 0.9656; 0.3320 0.5013 0.2299; 0.4992 0.7494 0.2230; 0.3296 0.6687 0.4727; 0.4998 0.9179 0.4716; 0.3314 0.5011 0.7154; 0.5007 0.7484 0.7226; 0.3295 0.6683 0.9728; 0.4996 0.9177 0.9739; 0.6753 0.9965 0.2173; 0.8415 0.2418 0.2242; 0.6646 0.1653 0.4714; 0.8346 0.4143 0.4661; 0.6691 0.9986 0.7280; 0.8346 0.2480 0.7211; 0.6660 0.1660 0.9742; 0.8335 0.4140 0.9795; 0.6680 0.5001 0.2237; 0.8369 0.7592 0.2173; 0.6690 0.6682 0.4657; 0.8360 0.9182 0.4742; 0.6699 0.5018 0.7219; 0.8337 0.7540 0.7278; 0.6698 0.6687 0.9802; 0.8402 0.9206 0.9708"}}, "notes_on_the_results": {"doubts": ["r²SCAN+rVV10 found no saddle near the free path's top, which was only relaxed across PET-MAD's path, and wasn't relaxed in other functionals."]}, "run_times": ["one route's r²SCAN+rVV10 relaxations and elastic bands in our DFT code, with starts and steps from PET-MAD (94 atoms): 1,623 s on 8 vCPUs (AMD EPYC 9755).", "a search for paths with PET-MAD, and its r²SCAN+rVV10 saddles in our DFT code, 2 runs (94 atoms): 1,593 to 3,349 s each on 16 vCPUs (Intel Xeon 6975P-C).", "r²SCAN+rVV10 single points in our DFT code, with a search for lower electronic states and Bader charges (94 atoms): 489 s on 8 vCPUs (AMD EPYC 9755).", "the phases, bands and saddle relaxed again in r²SCAN, in our DFT code, with steps from PET-MAD (94 atoms): 683 s on 8 vCPUs (AMD EPYC 9755).", "r²SCAN single points in our DFT code, with a search for lower electronic states (94 atoms): 132 s on 8 vCPUs (AMD EPYC 9755).", "the phases, bands and saddle relaxed again in PBEsol, in our DFT code, with steps from PET-MAD (94 atoms): 496 s on 8 vCPUs (AMD EPYC 9755).", "PBEsol single points in our DFT code, with a search for lower electronic states (94 atoms): 109 s on 8 vCPUs (Intel Xeon 6975P-C).", "the phases, bands and saddle relaxed again in LDA, in our DFT code, with steps from PET-MAD (94 atoms): 521 s on 8 vCPUs (AMD EPYC 9755).", "LDA single points in our DFT code, with a search for lower electronic states (94 atoms): 76 s on 8 vCPUs (AMD EPYC 9755).", "HSE06 single points in our DFT code, with a search for lower electronic states (94 atoms): 52 s on one H100.", "r²SCAN+rVV10 single points in our DFT code, with a search for lower electronic states and Berry phases (94 atoms): 284 s on 8 vCPUs (AMD EPYC 9755).", "r²SCAN single points in our DFT code, with a search for lower electronic states and Berry phases (94 atoms): 267 s on 8 vCPUs (AMD EPYC 9755).", "PBEsol single points in our DFT code, with a search for lower electronic states and Berry phases (94 atoms): 273 s on 8 vCPUs (AMD EPYC 9755).", "LDA single points in our DFT code, with a search for lower electronic states and Berry phases (94 atoms): 240 s on 8 vCPUs (AMD EPYC 9755)."]}